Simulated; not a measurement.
{"material": "amorphous SiO₂/largely crystalline HfO₂ with an oxide layer of 75% Ge and 25% Sc", "family": "dipole layers between amorphous silica and largely crystalline hafnia", "design": {"dopant": "Ge", "codopant": "Sc", "share": 25}, "added_cations_1e14_per_cm2": {"Ge": 5.44, "Sc": 1.81}, "method": "Learned potentials made this structure. NEP89 quenched the two films, and PET-MAD relaxed them, and then, with every mass set to 25 u, melted the middle of the stack at 5000 K, held it at 3200 K for 4.5 ps, cooled it to 1400 K in 9 ps and then to 100 K, and relaxed it. r²SCAN at 500 eV (PAW, Γ point, dipole correction) then relaxed it for up to 12 steps, towards 0.12 eV/Å. Atoms tagged 0 stayed where the potentials put them, and those tagged 2 moved as one body. The undoped stacks' and crystalline oxides' values were calculated beforehand in the DFT code, with the same PAW files. A threshold shift is the vacuum step of a blank, which is the same stack with a layer of HfO₂, less this stack's.", "check_against_measurements": "This method missed its check: for six elements, differences between mean shifts were 0.32 V off, where 0.25 was allowed and predicting no change gives 0.44. That supports a large change's direction, and not its size. The other quantities are unchecked. No measured shift was compared for Ge. Measured with Sc alone, in other stacks: −0.05 V for a whole film of its oxide, with fixed charge taken out (Adachi et al., ECS Transactions 11(4), 157, 2007).", "limits": "There is no silicon channel, gate metal or fixed charge, and the layer was put at the interface by hand. The potentials have no explicit long-range electrostatics. PET-MAD's energies favour large dipoles more than r²SCAN's do, so it probably exaggerates differences between layers. The slab's free faces can set its gap. The melt's height is fixed by an assumed volume for each oxide, which the added thickness mostly repeats.", "note": "This is one small glass. Its step scatters from glass to glass by 0.6 to 1.2 V, depending on the layer, so only the mean of many is a prediction. A state's shares are as the DFT code divides it among the atoms, and another division would give other shares.", "zero_of_the_shifts": "The blank only adds HfO₂ to HfO₂, which should shift nothing, yet its vacuum step lies 0.26 ± 0.05 V from that of the stack with no layer, for an unknown cause. So the zero of these shifts is unsure by about that much, and those from the blank were mostly more negative than the measured ones. This layer's mean shift is negative from the blank and positive from the stack with no layer, so the calculation doesn't show which way it moves a threshold.", "threshold_shift_of_all_cells_V": {"mean": -0.176, "standard_error": 0.079, "cells": 125, "mean_from_the_stack_with_no_layer": 0.093}, "r2SCAN": {"vacuum_step_hafnia_less_silica_eV": -0.747, "slab_gap_eV": 3.659, "highest_filled_state_shares": {"Si": 0.0, "O": 0.94, "Hf": 0.05, "Ge": 0.0, "Sc": 0.0}, "lowest_empty_state_shares": {"Si": 0.04, "O": 0.43, "Hf": 0.06, "Ge": 0.11, "Sc": 0.35}, "threshold_shift_V": -1.336, "largest_force_left_eV_per_angstrom": 0.048, "dopants": {"Ge": {"effective_coordination_number": 4.05, "oxygen_bond_angstrom": 1.772, "share_of_its_oxygens_on_Si": 0.2, "share_of_its_oxygens_on_Hf": 0.55}, "Sc": {"effective_coordination_number": 3.7, "oxygen_bond_angstrom": 1.992, "share_of_its_oxygens_on_Si": 0.5, "share_of_its_oxygens_on_Hf": 0.38}}, "Si_O_Si_bridges": 44, "oxygens_on_one_Si": 8, "O_O_bonds": 0}, "structure_from_the_learned_potentials": {"cell_angstrom": [10.5, 10.5, 29.0], "elements": "Si Si Si O O Si O Si O O O O O Si O Si O Si O O O Si O O Si O O O O O Si Si Si O Si Si O Si O O O O Si O Si O O O O O Si Si O O O Si Si O O O Si O O Si O O O O O O O O Hf O O O Hf O O O O O O O O O O O Hf Hf O O O O Hf O Hf Hf Hf Hf Hf O O O O Hf O Hf O Hf Hf O O O O Hf O O Hf O Hf Hf Hf O O Hf Hf O Hf Hf O O O O Hf O O O O O O O O O O Ge O O O Sc O Ge Ge O O O O Sc O O O O O Ge O Ge Ge", "tags": "10000010011110101010001000001111110011000001101000111111111011110110100012221221221222211111122111212121121212221121112221122111221221211122122111111111111111111111111", "positions_angstrom": [[4.212, 6.283, 11.885], [4.351, 6.326, 8.82], [2.448, 8.462, 7.972], [2.838, 4.144, 6.132], [7.627, 9.33, 5.274], [5.653, 1.527, 7.721], [5.053, 0.9, 9.038], [7.677, 0.293, 5.968], [6.146, 0.677, 6.402], [1.036, 4.232, 12.627], [6.91, 4.105, 12.454], [3.824, 6.418, 10.344], [3.445, 7.287, 12.904], [7.079, 5.138, 6.074], [8.177, 6.843, 12.462], [1.261, 4.443, 6.381], [2.257, 4.005, 10.331], [0.442, 7.311, 6.322], [4.883, 9.763, 10.849], [1.574, 8.473, 6.588], [0.241, 3.421, 5.58], [9.214, 2.897, 5.897], [5.783, 6.331, 12.085], [8.537, 1.519, 5.237], [8.112, 7.9, 5.904], [5.745, 7.101, 8.662], [7.882, 7.853, 7.525], [10.353, 6.924, 7.773], [10.26, 3.399, 10.123], [7.941, 10.035, 14.11], [0.163, 7.357, 9.363], [8.246, 7.751, 11.118], [7.052, 5.711, 12.978], [0.493, 5.939, 10.073], [7.291, 6.694, 8.514], [4.309, 4.074, 6.81], [3.381, 4.182, 15.623], [6.407, 9.929, 14.658], [3.362, 9.729, 8.32], [4.557, 2.524, 7.122], [8.149, 4.062, 5.512], [8.451, 0.153, 7.386], [8.473, 1.536, 8.254], [9.675, 8.155, 10.417], [3.961, 10.436, 9.665], [7.405, 5.312, 7.666], [1.431, 8.355, 9.243], [3.285, 7.091, 7.886], [7.002, 2.208, 8.324], [9.685, 7.836, 5.47], [6.15, 10.131, 11.818], [9.831, 2.03, 10.86], [7.82, 6.634, 9.998], [3.603, 4.832, 12.48], [8.846, 2.388, 12.071], [7.393, 2.559, 12.718], [2.095, 0.912, 11.837], [9.053, 1.179, 9.721], [0.532, 1.201, 11.54], [4.376, 4.826, 8.245], [2.428, 3.808, 11.925], [5.491, 9.649, 13.3], [2.814, 2.305, 12.327], [0.862, 4.439, 9.595], [0.984, 4.418, 8.001], [2.701, 0.602, 10.368], [2.429, 10.255, 12.894], [9.368, 2.627, 7.494], [6.21, 8.706, 15.639], [7.318, 6.586, 5.339], [1.026, 5.926, 5.744], [5.529, 4.662, 5.884], [1.398, 9.517, 19.62], [3.795, 6.32, 21.94], [6.282, 1.074, 23.699], [3.795, 9.819, 21.942], [6.315, 2.849, 19.584], [6.324, 6.32, 21.742], [1.077, 6.316, 21.763], [2.476, 1.234, 16.674], [6.281, 4.571, 23.697], [3.482, 1.066, 23.76], [5.035, 1.139, 20.077], [8.722, 8.068, 23.763], [1.036, 4.566, 23.72], [6.282, 8.076, 23.692], [9.051, 2.813, 21.948], [5.106, 4.521, 20.023], [6.429, 9.915, 19.663], [3.021, 7.786, 17.402], [5.66, 8.112, 20.167], [9.234, 8.405, 16.123], [9.917, 2.938, 18.317], [6.324, 9.827, 21.738], [2.333, 6.317, 23.343], [0.976, 7.881, 17.94], [1.144, 6.407, 19.567], [6.068, 6.811, 16.286], [10.169, 1.065, 22.243], [8.983, 0.993, 18.533], [7.574, 9.818, 23.327], [2.61, 5.824, 18.149], [1.078, 9.818, 21.762], [4.903, 7.448, 17.971], [2.698, 3.053, 18.68], [2.333, 2.815, 23.342], [7.57, 1.191, 19.971], [10.166, 4.564, 22.245], [8.236, 9.507, 18.835], [7.574, 6.318, 23.33], [2.333, 9.817, 23.343], [9.051, 9.816, 21.946], [10.273, 8.057, 20.065], [0.397, 4.546, 20.169], [6.326, 2.816, 21.74], [1.033, 2.672, 19.698], [0.131, 0.201, 15.078], [2.462, 7.877, 20.011], [7.574, 2.814, 23.329], [3.482, 8.067, 23.759], [4.913, 4.569, 22.223], [3.793, 4.272, 17.476], [6.053, 6.279, 19.32], [1.079, 2.811, 21.761], [3.797, 2.818, 21.944], [9.337, 7.925, 18.036], [3.602, 1.061, 18.396], [5.598, 0.009, 17.875], [4.912, 8.071, 22.221], [4.914, 1.069, 22.223], [1.196, 6.042, 14.717], [1.038, 8.068, 23.72], [8.72, 4.564, 23.761], [8.211, 0.531, 16.579], [10.167, 8.067, 22.245], [7.464, 6.978, 17.952], [0.263, 10.355, 17.812], [3.994, 7.069, 15.635], [1.038, 1.069, 23.72], [8.724, 1.064, 23.761], [10.283, 1.037, 20.113], [9.052, 6.317, 21.951], [3.48, 4.569, 23.758], [2.245, 0.907, 19.864], [8.979, 4.981, 13.888], [0.254, 4.762, 14.094], [6.53, 1.231, 12.13], [2.344, 9.093, 15.729], [5.026, 2.477, 17.675], [3.111, 5.707, 14.495], [7.363, 9.139, 11.337], [6.35, 1.282, 16.879], [8.661, 3.715, 15.127], [7.601, 2.533, 14.378], [7.424, 2.342, 17.825], [6.574, 5.901, 14.529], [5.787, 0.819, 15.281], [3.386, 8.987, 13.95], [7.655, 4.517, 19.394], [3.006, 9.632, 18.251], [10.407, 3.377, 15.183], [8.2, 4.535, 16.58], [9.918, 5.921, 18.249], [1.361, 10.473, 16.342], [5.581, 5.168, 17.486], [8.95, 4.457, 18.189], [9.087, 9.984, 15.44]]}, "structure_after_r2SCAN": {"cell_angstrom": [10.5, 10.5, 29.0], "elements": "Si Si Si O O Si O Si O O O O O Si O Si O Si O O O Si O O Si O O O O O Si Si Si O Si Si O Si O O O O Si O Si O O O O O Si Si O O O Si Si O O O Si O O Si O O O O O O O O Hf O O O Hf O O O O O O O O O O O Hf Hf O O O O Hf O Hf Hf Hf Hf Hf O O O O Hf O Hf O Hf Hf O O O O Hf O O Hf O Hf Hf Hf O O Hf Hf O Hf Hf O O O O Hf O O O O O O O O O O Ge O O O Sc O Ge Ge O O O O Sc O O O O O Ge O Ge Ge", "tags": "10000010011110101010001000001111110011000001101000111111111011110110100012221221221222211111122111212121121212221121112221122111221221211122122111111111111111111111111", "positions_angstrom": [[4.247, 6.135, 11.868], [4.351, 6.326, 8.82], [2.448, 8.462, 7.972], [2.838, 4.144, 6.132], [7.627, 9.33, 5.274], [5.653, 1.527, 7.721], [5.064, 0.893, 9.042], [7.677, 0.293, 5.968], [6.146, 0.677, 6.402], [1.079, 4.087, 12.573], [6.944, 3.894, 12.409], [3.83, 6.38, 10.346], [3.506, 7.099, 12.928], [7.079, 5.138, 6.074], [8.208, 6.623, 12.451], [1.261, 4.443, 6.381], [2.29, 3.859, 10.286], [0.442, 7.311, 6.322], [4.956, 9.634, 10.773], [1.574, 8.473, 6.588], [0.241, 3.421, 5.58], [9.214, 2.897, 5.897], [5.821, 6.132, 12.043], [8.537, 1.519, 5.237], [8.112, 7.9, 5.904], [5.745, 7.101, 8.662], [7.882, 7.853, 7.525], [10.353, 6.924, 7.773], [10.288, 3.32, 10.134], [8.012, 9.686, 14.068], [0.205, 7.288, 9.373], [8.29, 7.582, 11.145], [7.072, 5.488, 12.943], [0.565, 5.868, 10.071], [7.291, 6.694, 8.514], [4.309, 4.074, 6.81], [3.457, 3.845, 15.549], [6.476, 9.602, 14.61], [3.362, 9.729, 8.32], [4.557, 2.524, 7.122], [8.149, 4.062, 5.512], [8.451, 0.153, 7.386], [8.473, 1.536, 8.254], [9.718, 8.02, 10.47], [4.014, 10.381, 9.66], [7.405, 5.312, 7.666], [1.444, 8.32, 9.249], [3.285, 7.091, 7.886], [7.002, 2.208, 8.324], [9.685, 7.836, 5.47], [6.189, 9.947, 11.793], [9.877, 1.929, 10.85], [7.849, 6.536, 9.974], [3.658, 4.664, 12.408], [8.893, 2.22, 12.072], [7.427, 2.355, 12.696], [2.133, 0.78, 11.864], [9.076, 1.124, 9.693], [0.582, 1.086, 11.51], [4.376, 4.826, 8.245], [2.468, 3.654, 11.88], [5.536, 9.416, 13.248], [2.855, 2.17, 12.343], [0.891, 4.357, 9.596], [0.984, 4.418, 8.001], [2.766, 0.5, 10.407], [2.467, 10.108, 12.904], [9.368, 2.627, 7.494], [6.247, 8.363, 15.56], [7.318, 6.586, 5.339], [1.026, 5.926, 5.744], [5.529, 4.662, 5.884], [1.493, 9.121, 19.598], [3.919, 5.884, 21.909], [6.406, 0.638, 23.668], [3.919, 9.383, 21.911], [6.414, 2.426, 19.578], [6.448, 5.884, 21.711], [1.201, 5.88, 21.732], [2.551, 0.861, 16.645], [6.405, 4.135, 23.666], [3.606, 0.63, 23.729], [5.141, 0.715, 20.037], [8.846, 7.632, 23.732], [1.16, 4.13, 23.688], [6.406, 7.64, 23.661], [9.175, 2.377, 21.917], [5.216, 4.087, 19.994], [6.532, 9.488, 19.627], [3.103, 7.388, 17.406], [5.78, 7.682, 20.144], [9.279, 8.02, 16.085], [10.022, 2.516, 18.287], [6.448, 9.391, 21.707], [2.458, 5.881, 23.312], [1.056, 7.437, 17.876], [1.24, 5.974, 19.525], [6.128, 6.48, 16.281], [10.293, 0.629, 22.212], [9.071, 0.576, 18.517], [7.699, 9.382, 23.296], [2.714, 5.399, 18.128], [1.202, 9.382, 21.731], [4.995, 7.081, 17.969], [2.801, 2.639, 18.642], [2.457, 2.38, 23.312], [7.681, 0.756, 19.957], [10.29, 4.129, 22.214], [8.338, 9.086, 18.802], [7.698, 5.882, 23.299], [2.457, 9.381, 23.312], [9.175, 9.38, 21.915], [10.386, 7.64, 20.023], [0.501, 4.116, 20.134], [6.45, 2.38, 21.709], [1.147, 2.25, 19.669], [0.201, -0.179, 15.051], [2.572, 7.464, 19.914], [7.698, 2.378, 23.298], [3.606, 7.631, 23.728], [5.037, 4.134, 22.192], [3.875, 3.859, 17.408], [6.147, 5.856, 19.287], [1.203, 2.375, 21.73], [3.921, 2.382, 21.913], [9.432, 7.514, 17.995], [3.701, 0.657, 18.365], [5.717, -0.389, 17.836], [5.036, 7.635, 22.19], [5.038, 0.633, 22.192], [1.288, 5.757, 14.747], [1.162, 7.632, 23.689], [8.844, 4.128, 23.73], [8.302, 0.153, 16.548], [10.291, 7.631, 22.214], [7.552, 6.575, 17.924], [0.353, 9.933, 17.786], [4.081, 6.709, 15.652], [1.162, 0.633, 23.689], [8.848, 0.628, 23.73], [10.403, 0.603, 20.073], [9.176, 5.881, 21.92], [3.605, 4.133, 23.727], [2.361, 0.498, 19.845], [9.054, 4.742, 13.9], [0.322, 4.514, 14.09], [6.57, 1.036, 12.102], [2.418, 8.735, 15.697], [5.116, 2.079, 17.61], [3.198, 5.411, 14.481], [7.402, 8.956, 11.338], [6.448, 0.91, 16.857], [8.74, 3.42, 15.083], [7.628, 2.288, 14.341], [7.52, 1.943, 17.832], [6.607, 5.609, 14.493], [5.877, 0.485, 15.251], [3.42, 8.802, 13.936], [7.756, 4.098, 19.377], [3.078, 9.251, 18.202], [10.483, 3.065, 15.096], [8.283, 4.142, 16.578], [10.01, 5.499, 18.236], [1.428, 10.102, 16.32], [5.635, 4.801, 17.446], [9.051, 4.031, 18.176], [9.155, 9.602, 15.404]]}, "run_times": ["melt and quench of 2 cells with the learned potential PET-MAD, 64 runs (167 atoms): 2,068 to 11,118 s each on 4 vCPUs (AMD EPYC, Intel Xeon).", "r²SCAN relaxation, 128 runs (167 atoms): 99 to 1,210 s each on 16 vCPUs (AMD EPYC, Intel Xeon).", "HSE06 single point, 4 runs (167 atoms): 429 to 736 s each on 16 vCPUs (AMD EPYC)."]}